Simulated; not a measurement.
{"formula": "Rb2BaSnO4", "space_group": "I-4", "property": "refractive index and optical absorption", "method": {"name": "r²SCAN by independent particles, moved to HSE06's gap, without excitons, local fields, phonons or spin–orbit coupling", "program": "dft", "known_error": "In our tests on 54 crystals with direct gaps over 1.2 eV, it missed the refractive index measured below the gap by 3% on average, while Abbe numbers were about a quarter too high, and absorption near the edge was often only half the measured."}, "notes": ["The onsets share the error of HSE06's gap. In our tests on 31 oxides and halides of Zn, Cd, Ga, In, Ge, Sn or Sb, HSE06's gap was nearly always narrower than the measured one, by 0.55 eV on average.", "The remaining notes are on the crystal's structure and ground state.", "The gap in r²SCAN is typically 20 to 30% too narrow, by our tests."], "structure": {"cell": {"a": 6.432, "c": 8.854}, "sites": [["Rb", "2a", 0, 0, 0], ["Rb", "2c", 0, 0.5, 0.25], ["Ba", "2b", 0, 0, 0.5], ["Sn", "2d", 0, 0.5, 0.75], ["O", "8g", 0.1706, 0.2978, 0.6378]], "relaxed_in": "r²SCAN", "starting_structure": "a calculated one from the Alexandria database"}, "values": {"refractive_index_at_long_wavelengths": 1.71, "electronic_permittivity": 2.92, "refractive_index_at_589_nm": 1.74, "refractive_index_at_589_nm_by_polarisation": {"across c": 1.75, "along c": 1.72}, "birefringence_at_long_wavelengths": 0.032, "birefringence_at_589_nm": 0.032, "abbe_number": 30, "onset_of_direct_absorption_at_1_per_μm_eV": 4.37, "onset_above_band_gap_eV": 0.42, "onset_of_direct_absorption_at_10_per_μm_eV": 4.91, "direct_absorption_at_589_nm_per_μm": 0, "efficiency_of_an_ideal_solar_cell_0.5_μm_thick_by_direct_absorption_percent": 0.0}, "ground_state": {"method": "r²SCAN", "program": "dft", "energy_above_hull_meV_per_atom": 90, "magnetic_order": "none"}, "notes_on_the_results": {"notes": ["Every transition is moved up by 0.99 eV, which makes the least direct gap 4.05 eV, as in HSE06. The band gap in HSE06 is 3.95 eV, and without phonons nothing is absorbed between the two.", "The transition across r²SCAN's least direct gap, at Γ, is weak: its Kane energy 2|p|²/m is 0.20 eV, as a mean over polarisations (0.29 across c and 0.00 along c). That is summed over the 2 transitions within about 0.03 eV of the lowest. The first transition at that point whose mean Kane energy is 1 eV or more lies 0.56 eV higher.", "Direct absorption that is under 1 per μm, but can still matter in a thick piece, begins at the least direct gap of 4.05 eV.", "The polarisations' onsets lie close together: their spread, from where one reaches 1 per μm to where all do, is 0.07 eV.", "Up to 11 eV, the mean ε₂, smoothed by 0.1 eV, has peaks of 2.1 at 6.0 eV, 3.4 at 7.9 eV and 2.9 at 9.4 eV."]}, "run_times": {"this_property": ["HSE06 single point with band energies (8 atoms, 4×4×4 k-mesh, bands at 1 k-point): 16 s on 16 vCPUs (Intel Xeon).", "r²SCAN single point with independent-particle optics (8 atoms, 108 k-points, 73 bands, k·p interpolation between the k-points): 40 s on 4 vCPUs (Intel Xeon).", "r²SCAN single point with independent-particle optics (8 atoms, 108 k-points, 1 k-point for the optics, 21 empty bands): 19 s on 4 vCPUs (Intel Xeon).", "Together these used 8.2 vCPU-minutes."]}}